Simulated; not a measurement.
{"formula": "Na2NbI6", "space_group": "R-3", "property": "orbital make-up of the electronic states", "method": {"name": "r²SCAN+rVV10, with Löwdin's projections of the states", "program": "our DFT code", "known_error": "In our tests on 61 crystals, our DFT code and VASP agreed within 0.05 eV on a centre and 1 point on a share nine times in ten, but another choice of orbitals often changes a share by 10 to 60% of itself, and typically moves a centre by 0.1 eV, or by 0.3 for an early metal's d and 0.7 for a metal's p."}, "notes": ["Our DFT code projects the states on free atoms' orbitals, made orthogonal by Löwdin's method, and our own script averages over energy, so counts and shares are approximate.", "A shell's centre is the mean energy of the middle 80% of its filled states, over all its element's atoms, and its marks are the means around their 10% and 90% points. Its count includes its share of the bonds, so a formally empty shell has one too.", "Energies are from the valence-band top, and states are counted down to −17 eV. A shell may have gaps between its marks, so its centre is a mean and needn't be a level. Weight in a distant band can pull a mark far out, and the centre too.", "The shares of the highest filled and the lowest empty state are means over any states that are degenerate with them. Those within 0.3 eV can differ, since a flatter band nearby can outweigh that state.", "The rest of the states lies in shells that aren't named, such as most elements' outer s, or in no orbital, as between the atoms. Most metals' empty p shells aren't projected on, so their neighbours' counts and shares take in part of that weight.", "These states are calculated without spin–orbit coupling, which would split I 5p.", "The remaining notes are on the crystal's structure and ground state.", "Without a U, the gap in r²SCAN+rVV10 of a compound with moments on an open d shell can be several times too narrow.", "r²SCAN+rVV10 can choose the wrong magnetic order, or give one to a crystal that really has none."], "caution": "The crystal's structure or ground state is in some doubt; see the notes after the results.", "structure": {"cell": {"a": 7.563, "c": 19.899}, "sites": [["Na", "6c", 0, 0, 0.3251], ["Nb", "3a", 0, 0, 0], ["I", "18f", 0.0167, 0.3085, 0.0842]], "relaxed_in": "r²SCAN+rVV10", "starting_structure": "a calculated one, made by putting other elements into a structure from the Materials Project or the Crystallography Open Database and relaxing it with the learned potential PET-OMat"}, "values": {"filled_shells": {"Nb 4d": {"electrons_per_atom": 3.8, "centre_eV": -2.97, "lower_mark_eV": null, "upper_mark_eV": -0.3}, "I 5p": {"electrons_per_atom": 5.3, "centre_eV": -2.44, "lower_mark_eV": -3.8, "upper_mark_eV": -1.3}}, "shares_within_0.3_eV_of_the_valence_band_top_percent": {"Nb 4d": 63, "I 5p": 34, "the rest": 3}, "shares_within_0.3_eV_of_the_conduction_band_bottom_percent": {"Nb 4d": 73, "I 5p": 24, "the rest": 4}, "shares_of_the_highest_filled_state_percent": {"Nb 4d": 58, "I 5p": 40, "the rest": 2}, "shares_of_the_lowest_empty_state_percent": {"Nb 4d": 79, "I 5p": 16, "the rest": 5}, "other_spins_edge_below_the_valence_band_top_eV": 0.86, "other_spins_edge_above_the_conduction_band_bottom_eV": 0.54, "top_and_bottom_have_opposite_spins": false}, "ground_state": {"method": "r²SCAN+rVV10", "program": "our DFT code", "energy_above_hull_meV_per_atom": 35, "magnetic_order": "ferromagnetic", "kind_of_order_is_decided_in_this_method": false}, "notes_on_the_results": {"notes": ["Part of Nb 4d lies far down, among the s bands, which pull its lower mark down to −6.6 eV, so that isn't given as a value.", "The remaining notes are on the crystal's structure and ground state.", "The magnetic order is undecided, since the lowest states are too close to rank with confidence.", "A distortion to a lower symmetry strains the crystal by up to 0.5% and shifts atoms by up to 0.02 Å, which is averaged out in the structure that is given."]}, "run_times": {"this_property": ["Our DFT code, r²SCAN+rVV10 single point with density of states (9 atoms, 150 k-points, 810-point k-mesh for the density of states, spin-polarised): 86 s on 16 vCPUs (AMD EPYC)."]}}